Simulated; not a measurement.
{"formula": "La4NiSn2", "space_group": "P2_1/m", "property": "electric field gradients and quadrupole couplings", "method": {"name": "r²SCAN", "program": "our DFT code", "known_error": "In our tests on 74 crystals, 83 quadrupole couplings of various elements lay typically 10% from the measured ones, and within 25% four times in five, though small ones can be far off."}, "notes": ["The gradients are for atoms at rest. Vzz is the tensor's principal value of largest size. A coupling is the size of eQVzz/h, for the isotope's tabulated quadrupole moment Q (Stone, IAEA, INDC(NDS)-0833, 2021). A site's number counts its element's sites in the structure's order.", "Spin–orbit coupling is left out, which can move the gradients at and beside Sn. In our tests it moved some heavy elements' by next to nothing, and Bi's in Bi₂Se₃ by over half.", "The gradient at Ni is less sure than the known error says. In our repeats of gradients over 0.3 × 10²¹ V/m² that passed our other checks, our DFT code's and VASP's sizes differed by over a quarter at 17 of 48 sites of Ni and 12 of 44 of Ir, against 4% of all others."], "caution": "Some of these results are doubtful; see the notes after them.", "values": {"sites": {"La1": {"Vzz_1e21_V_per_m2": 5.75, "asymmetry": 0.19, "Vzz_axis": "at 25° to its shortest bond (to Ni)", "isotope": "139La", "quadrupole_coupling_size_MHz": 28.6, "highest_NQR_line_MHz": 6.12}, "La2": {"Vzz_1e21_V_per_m2": 9.82, "asymmetry": 0.19, "Vzz_axis": "at 18° to its shortest bond (to Ni)", "isotope": "139La", "quadrupole_coupling_size_MHz": 48.9, "highest_NQR_line_MHz": 10.4}, "La3": {"Vzz_1e21_V_per_m2": 17.0, "asymmetry": 0.03, "Vzz_axis": "at 13° to its shortest bond (to Ni)", "isotope": "139La", "quadrupole_coupling_size_MHz": 84.5, "highest_NQR_line_MHz": 18.1}, "Ni": {"Vzz_1e21_V_per_m2": 15.4, "asymmetry": 0.12, "isotope": "61Ni", "quadrupole_coupling_size_MHz": 60.2, "highest_NQR_line_MHz": 30.2}, "Sn1": {"Vzz_1e21_V_per_m2": -8.17, "asymmetry": 0.82}, "Sn2": {"Vzz_1e21_V_per_m2": 9.31, "asymmetry": 0.8}}}, "structure": {"cell": {"a": 6.649, "b": 7.085, "c": 9.697, "beta": 105.86}, "sites": [["La", "2e", 0.1965, 0.25, 0.1003], ["La", "2e", 0.7108, 0.25, 0.5988], ["La", "4f", 0.2744, 0.0029, 0.7534], ["Ni", "2e", 0.4692, 0.25, 0.3453], ["Sn", "2e", 0.1471, 0.25, 0.4432], ["Sn", "2e", 0.6859, 0.25, 0.9426]], "relaxed_in": "r²SCAN", "starting_structure": "a calculated one from the Alexandria database"}, "ground_state": {"method": "r²SCAN", "program": "our DFT code", "energy_above_hull_meV_per_atom": 71, "magnetic_order": "none"}, "notes_on_the_results": {"notes": ["At Ni, Sn1 and Sn2, a coarser mesh of k-points may change the gradient by up to a quarter, or by 0.04 × 10²¹ V/m² where it is small.", "Where the asymmetry is near 1, Vzz's sign and axis say little."]}, "run_times": {"this_property": ["Our DFT code, r²SCAN single point with electric field gradients, 2 runs (14 atoms): 54 s (192 k-points) and 64 s (420 k-points) on 16 vCPUs (Intel Xeon)."]}}